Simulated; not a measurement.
{"formula": "Sr5GaSi2", "space_group": "I4/mcm", "property": "orbital make-up of the electronic states", "method": {"name": "r²SCAN, with Löwdin's projections of the states", "program": "our DFT code", "known_error": "In our tests on 61 crystals, our DFT code and VASP agreed within 0.05 eV on a centre and 1 point on a share nine times in ten, but another choice of orbitals often changes a share by 10 to 60% of itself, and typically moves a centre by 0.1 eV, or by 0.3 for an early metal's d and 0.7 for a metal's p."}, "notes": ["Our DFT code projects the states on free atoms' orbitals, made orthogonal by Löwdin's method, and our own script averages over energy, so counts and shares are approximate.", "A shell's centre is the mean energy of the middle 80% of its filled states, over all its element's atoms, and its marks are the means around their 10% and 90% points. Its count includes its share of the bonds, so a formally empty shell has one too.", "Energies are from the Fermi level, and states are counted down to −17 eV. A shell may have gaps between its marks, so its centre is a mean and needn't be a level. Weight in a distant band can pull a mark far out, and the centre too.", "Densities of states are of both spins, and are converged to about 5%, except beside narrow peaks and in dips. Those at the Fermi level are averaged over about 0.1 eV, so beside a steep edge they take in its tail.", "The rest of the states lies in shells that aren't named, such as most elements' outer s, or in no orbital, as between the atoms. Most metals' empty p shells aren't projected on, so their neighbours' counts and shares take in part of that weight.", "The empty d shell of Sr is projected on for the shares, and not for the counts.", "The d shell of Sr is wide enough to take in part of the neighbours' states, so its weight at the Fermi level can be too high."], "caution": "The crystal's structure or ground state is in some doubt; see the notes after the results.", "structure": {"cell": {"a": 8.155, "c": 16.178}, "sites": [["Sr", "4c", 0, 0, 0], ["Sr", "16l", 0.1781, 0.6781, 0.1377], ["Ga", "4a", 0, 0, 0.25], ["Si", "8h", 0.3936, 0.8936, 0]], "relaxed_in": "r²SCAN", "starting_structure": "a calculated one from the Alexandria database"}, "values": {"filled_shells": {"Ga 4s": {"electrons_per_atom": 1.7, "centre_eV": -5.52, "lower_mark_eV": -6.0, "upper_mark_eV": -4.1}, "Ga 4p": {"electrons_per_atom": 3.3, "centre_eV": -0.83, "lower_mark_eV": -1.8, "upper_mark_eV": -0.2}, "Si 3p": {"electrons_per_atom": 4.0, "centre_eV": -1.51, "lower_mark_eV": -3.4, "upper_mark_eV": -0.3}}, "states_at_the_fermi_level_per_eV_per_atom": 0.43, "mean_states_per_eV_per_atom_in_ranges_from_the_fermi_level": {"−1.5 to 0 eV": 0.78, "−0.3 to 0 eV": 0.77, "0 to 0.3 eV": 0.39, "0 to 1.5 eV": 0.5}, "shares_at_the_fermi_level_percent": {"Sr 4d": 39, "Si 3p": 33, "Ga 4p": 23, "the rest": 6}, "states_at_the_fermi_level_per_eV_per_atom_of_its_element": {"Sr 4d": 0.27, "Ga 4s": 0.004, "Ga 4p": 0.78, "Si 3p": 0.58}}, "ground_state": {"method": "r²SCAN", "program": "our DFT code", "energy_above_hull_meV_per_atom": 25, "magnetic_order": "antiferromagnetic", "kind_of_order_is_decided_in_this_method": false}, "notes_on_the_results": {"notes": ["Within 1.5 eV of the Fermi level the density of states, per eV and atom and averaged over about 0.1 eV, is highest (1.06) at −0.95 eV. It stays above half of that from −1.28 to −0.08 eV. Within 1.5 eV of the Fermi level it is lowest (0.22) at +0.55 eV.", "The remaining notes are on the crystal's structure and ground state.", "The magnetic order is undecided, since the lowest states are too close to rank with confidence. DFT often gives a metal weak moments that the real one lacks, so this one's may not be real."]}, "run_times": {"this_property": ["Our DFT code, r²SCAN single point with density of states, 2 runs (32 atoms, 75 k-points, 256-point k-mesh for the density of states, spin-polarised): 2.6 to 2.9 min each on 16 vCPUs (AMD EPYC).", "Of these, the runs added for the analysis of the shells (methods run: r²SCAN) used 47 vCPU-minutes.", "Of these, the runs added for the analysis of the Fermi level (methods run: r²SCAN) used 42 vCPU-minutes.", "A calculation may also rest on runs that weren't added for it."]}}